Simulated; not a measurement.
{"formula": "KScNb6Cl18", "space_group": "R3", "property": "electric field gradients and quadrupole couplings", "method": {"name": "r²SCAN", "program": "dft", "known_error": "In our tests on 74 crystals, 83 quadrupole couplings of various elements lay typically 10% from the measured ones, and within 25% four times in five, though small ones can be far off."}, "notes": ["The gradients are for atoms at rest. Vzz is the tensor's principal value of largest size. A coupling is the size of eQVzz/h, for the isotope's tabulated quadrupole moment Q (Stone, IAEA, INDC(NDS)-0833, 2021). A site's number counts its element's sites in the structure's order.", "The remaining notes are on the crystal's structure and ground state.", "The gap of a halide in r²SCAN is typically 25 to 35% too narrow, by our tests."], "structure": {"cell": {"a": 9.293, "c": 25.204}, "sites": [["K", "3a", 0, 0, 0.0025], ["Sc", "3a", 0, 0, 0.2788], ["Nb", "9b", 0.0456, 0.1994, 0.8273], ["Nb", "9b", 0.1805, 0.7135, 0.3998], ["Cl", "9b", 0.0212, 0.2307, 0.223], ["Cl", "9b", 0.0482, 0.2498, 0.448], ["Cl", "9b", 0.0542, 0.2355, 0.669], ["Cl", "9b", 0.1246, 0.6918, 0.0044], ["Cl", "9b", 0.1319, 0.7139, 0.7791], ["Cl", "9b", 0.1518, 0.7203, 0.5582]], "relaxed_in": "r²SCAN", "starting_structure": "a guess, made by putting other elements into another crystal's structure, and relaxing or resizing it with learned potentials"}, "values": {"sites": {"K": {"Vzz_1e21_V_per_m2": -0.07, "asymmetry": 0.0, "isotope": "39K", "quadrupole_coupling_size_MHz": 0.102, "highest_NQR_line_MHz": 0.051}, "Sc": {"Vzz_1e21_V_per_m2": -0.23, "asymmetry": 0.0, "isotope": "45Sc", "quadrupole_coupling_size_MHz": 1.21, "highest_NQR_line_MHz": 0.26}, "Nb1": {"Vzz_1e21_V_per_m2": -4.51, "asymmetry": 0.27, "isotope": "93Nb", "quadrupole_coupling_size_MHz": 34.9, "highest_NQR_line_MHz": 5.78}, "Nb2": {"Vzz_1e21_V_per_m2": -4.3, "asymmetry": 0.29, "isotope": "93Nb", "quadrupole_coupling_size_MHz": 33.2, "highest_NQR_line_MHz": 5.5}, "Cl1": {"Vzz_1e21_V_per_m2": 11.5, "asymmetry": 0.28, "Vzz_axis": "at 27° to its shortest bond (to Sc)", "isotope": "35Cl", "quadrupole_coupling_size_MHz": 22.8, "highest_NQR_line_MHz": 11.6}, "Cl2": {"Vzz_1e21_V_per_m2": -9.04, "asymmetry": 0.49, "Vzz_axis": "at 89° to its shortest bond (to Nb)", "isotope": "35Cl", "quadrupole_coupling_size_MHz": 17.9, "highest_NQR_line_MHz": 9.27}, "Cl3": {"Vzz_1e21_V_per_m2": -8.52, "asymmetry": 0.57, "Vzz_axis": "at 87° to its shortest bond (to Nb)", "isotope": "35Cl", "quadrupole_coupling_size_MHz": 16.8, "highest_NQR_line_MHz": 8.85}, "Cl4": {"Vzz_1e21_V_per_m2": 10.9, "asymmetry": 0.51, "Vzz_axis": "at 27° to its shortest bond (to Sc)", "isotope": "35Cl", "quadrupole_coupling_size_MHz": 21.6, "highest_NQR_line_MHz": 11.3}, "Cl5": {"Vzz_1e21_V_per_m2": -8.8, "asymmetry": 0.58, "Vzz_axis": "at 86° to its shortest bond (to Nb)", "isotope": "35Cl", "quadrupole_coupling_size_MHz": 17.4, "highest_NQR_line_MHz": 9.16}, "Cl6": {"Vzz_1e21_V_per_m2": -7.96, "asymmetry": 0.61, "Vzz_axis": "at 88° to its shortest bond (to Nb)", "isotope": "35Cl", "quadrupole_coupling_size_MHz": 15.7, "highest_NQR_line_MHz": 8.34}}}, "ground_state": {"method": "r²SCAN", "program": "dft", "energy_above_hull_meV_per_atom": 0, "magnetic_order": "none"}, "notes_on_the_results": {"notes": ["By Löwdin's projections, Cl1's p orbital along the axis of Vzz holds 1.72 electrons, and the two across it 1.89 each on average; Cl2's p orbital along the axis of Vzz holds 1.87 electrons, and the two across it 1.71 each on average; Cl4's p orbital along the axis of Vzz holds 1.73 electrons, and the two across it 1.90 each on average. These counts move charge from anions to cations, so they compare only between sites with like neighbours, and to about 0.03 electron. In our tests an imbalance of under 0.2 electron followed the gradient poorly."]}, "run_times": {"this_property": ["r²SCAN single point with electric field gradients (26 atoms, 4×4×4 k-mesh): 10 s on 16 vCPUs (AMD EPYC).", "r²SCAN single point (26 atoms, 4×4×4 k-mesh): 21 s on 16 vCPUs (Intel Xeon).", "Together these used 8.3 vCPU-minutes."]}}